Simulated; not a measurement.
{"material": "C2/m NbAs₂(001) on C2/m Ta₂Te₃(20-1)", "family": "joints between two conductors", "design": {"substrate": "Ta2Te3", "film": "NbAs2", "fit": 1}, "method": "One abrupt interface between two stoichiometric slabs in vacuum, at 0 K, with the film strained to the substrate. Indices are on the axes of each space group's standard setting. Each crystal was relaxed beforehand in r²SCAN+rVV10 in VASP. The learned potential PET-MAD ranked its faces and endings, and with D3 chose the arrangement, and but for magnetic metals and some other magnets set the film's thinning and inner displacements and each slab's far face, which DFT holds as they are. r²SCAN+rVV10 in our DFT code (PAW, 480 eV, dipole correction) relaxed up to 6 Å on each side of the interface, and the same atoms of each slab alone, for up to three pairs of endings. The values are those of the pair with the highest work of separation less the cost of its two cuts, which is the potential's less what the bare slabs gain in DFT.", "check_against_measurements": {"summary": "The works were compared with published values for 30 pairs. The 6 pairs of solid elements, whose values rest on estimated surface energies, were 0.27 J/m² off (root mean square), but the 24 of a metal on a carbide, nitride or boride, mostly measured as liquid drops and then raised by 28% (the median by which the solid metals' calculated surface energies exceed their liquids' measured surface tensions), were 1.3 J/m² too high on average, and their differences hardly beat predicting none (1.15 against 1.26 J/m²). The work functions of 41 faces, nearly all of elements, were 0.31 eV off, and 0.11 eV too low on average. Works between other compounds, and the distance, are unchecked. About a fifth of the library was added after this comparison: most of its magnets, ordered alloys and semimetals, every crystal of over 24 atoms, and those with Pr, Nd or a noble gas.", "properties": {"work of separation": {"bar": "missed, with an error in a change of 1.18 J/m², against a bar of 0.45 and 1.44 for predicting no change", "least_change_taken_as_resolved": "1.45 J/m²"}, "contact potential": {"bar": "missed, with an error in a change of 0.41 eV, against a bar of 0.30 and 0.82 for predicting no change", "least_change_taken_as_resolved": "0.45 eV"}}}, "warnings": ["Nothing tests how far the two crystals would react in time, or whether this interface could be grown. Other faces, endings or oxygen contents can give very different values."], "caution": "Some of these results are doubtful; see the notes after them.", "substrate": {"formula": "Ta2Te3", "space_group": "C2/m", "lattice_lengths_A": [14.65, 3.519, 12.299], "face": "(20-1)", "cells_in_the_ending": 1, "outer_planes_before_relaxing": "Te, Te₂ at 0.8 Å, Ta at 1.9 Å, Ta at 2.3 Å", "on_the_relaxed_bare_face": "each element's outermost atom lies at a depth of 0.0 Å for Te and 2.0 Å for Ta", "bare_work_function_eV": 4.83}, "film": {"formula": "NbAs2", "space_group": "C2/m", "lattice_lengths_A": [9.362, 3.405, 7.82], "face": "(001)", "cells_in_the_ending": 1, "outer_planes_before_relaxing": "Nb, As at 0.6 Å, As at 2.1 Å, Nb at 2.7 Å", "on_the_relaxed_bare_face": "each element's outermost atom lies at a depth of 0.0 Å for As and 0.4 Å for Nb", "note": "The lattice lengths are the unstrained crystal's, and the bare levels the strained film's.", "bare_work_function_eV": 4.0}, "fit": "9 cells of NbAs₂(001) on 4 of Ta₂Te₃(20-1), with [010] along [112], in 144.6 Å² and 188 atoms; the film is strained by +3.2% and −2.4% in the plane and −0.3% along its normal", "values": {"work_of_separation_J_per_m2": 0.99, "shortest_distance_across_A": 2.63, "contact_potential_eV": -0.83}, "standard_errors": {}, "definitions": {"work_of_separation_J_per_m2": "The energy to part the interface into two relaxed slabs, with the film still strained.", "shortest_distance_across_A": "The shortest distance between an atom of the substrate and one of the film.", "contact_potential_eV": "The film's work function less the substrate's, on the bare faces that join."}, "search": ["the learned potential PET-MAD, with D3's dispersion, relaxed 48 placings of 3 pairs of endings, and has a work of separation of 1.30 J/m² for this one", "Ta₂Te₃ ends, before relaxing and in one cell of its face, in Te, Te₂ at 0.8 Å, Ta at 1.9 Å, Ta at 2.3 Å", "NbAs₂ ends, before relaxing and in one cell of its face, in Nb, As at 0.6 Å, As at 2.1 Å, Nb at 2.7 Å"], "other_endings": ["in the same DFT with NbAs₂ ending in As, Nb at 1.9 Å, As at 2.5 Å, which ranks 0.70 J/m² behind: contact potential +0.38 eV and work of separation 0.40 J/m², with a bare work function of 5.21 eV for NbAs₂ and As–Te nearest across (its joined cell's furthest atom, of As, moved 1.30 Å; less sure, for a rearranged joined cell and a rearranged bare slab)", "in the same DFT with NbAs₂ ending in As, As at 0.4 Å, Nb at 2.3 Å, As at 2.9 Å, which ranks 0.70 J/m² behind: contact potential +0.21 eV and work of separation 0.28 J/m², with a bare work function of 5.04 eV for NbAs₂ and As–Te nearest across (its joined cell's furthest atom, of As, moved 0.69 Å)"], "bonding": "shortest distance across 2.63 Å (Nb–Te, the film's atom first); contacts within 1.17 times their covalent radii and 0.7 Å of both atoms' shortest: Nb–Te 10.4 per nm² at 2.63–3.50 Å, As–Te 1.4 per nm² at 3.00 Å", "structure": {"cell_A": [[1.76, 10.27, 0.0], [-14.076, 0.0, 0.0], [0.0, 0.0, 40.32]], "symbols": "Te Te Te Ta Ta Ta Ta Te Te Te Te Te Te Ta Ta Ta Ta Te Te Te Te Te Te Ta Ta Ta Ta Te Te Te Te Te Te Ta Ta Ta Ta Te Te Te Te Te Te Ta Ta Ta Ta Te Te Te Te Te Te Ta Ta Ta Ta Te Te Te Te Te Te Ta Ta Ta Ta Te Te Te Te Te Te Ta Ta Ta Ta Te Te Te As As Nb As As Nb As As Nb As As Nb As As Nb As As Nb As As Nb As As Nb As As Nb As As Nb As As Nb As As Nb As As Nb As As Nb As As Nb As As Nb As As Nb As As Nb As As Nb As As Nb As As Nb As As Nb As As Nb As As Nb As As Nb As As Nb As As Nb As As Nb As As Nb As As Nb As As Nb As As Nb As As Nb As As Nb As As Nb As As Nb", "substrate_atoms": 80, "positions_from_the_learned_potential_A": [[-10.56, 6.8, 7.13], [-8.8, 10.09, 7.89], [-8.8, 3.22, 7.97], [-8.8, 5.85, 9.08], [-10.56, 8.4, 9.43], [-8.81, 1.07, 9.8], [-10.56, 3.63, 10.11], [-10.56, 6.24, 11.22], [-8.8, 9.65, 11.33], [-8.8, 2.7, 12.06], [-8.8, 7.18, 14.48], [-8.86, 0.22, 15.14], [-10.61, 3.62, 15.16], [-10.56, 6.27, 16.41], [-8.8, 8.81, 16.75], [-10.56, 1.54, 17.08], [-8.82, 4.12, 17.2], [-8.8, 6.66, 18.58], [-10.52, 10.09, 18.7], [-10.54, 3.39, 19.27], [-7.04, 6.8, 7.13], [-5.28, 10.09, 7.89], [-5.28, 3.22, 7.97], [-5.28, 5.85, 9.08], [-7.04, 8.4, 9.43], [-5.29, 1.07, 9.8], [-7.04, 3.63, 10.11], [-7.04, 6.24, 11.22], [-5.28, 9.65, 11.33], [-5.28, 2.7, 12.06], [-5.28, 7.18, 14.48], [-5.26, 0.22, 15.09], [-7.02, 3.68, 15.12], [-7.04, 6.26, 16.41], [-5.28, 8.82, 16.69], [-7.05, 1.49, 16.9], [-5.25, 4.13, 17.23], [-5.34, 6.68, 18.6], [-6.99, 10.17, 18.58], [-7.05, 3.16, 19.06], [-3.52, 6.8, 7.13], [-1.76, 10.09, 7.89], [-1.76, 3.22, 7.97], [-1.76, 5.85, 9.08], [-3.52, 8.4, 9.43], [-1.77, 1.07, 9.8], [-3.52, 3.63, 10.11], [-3.52, 6.24, 11.22], [-1.76, 9.65, 11.33], [-1.76, 2.7, 12.06], [-1.76, 7.18, 14.48], [-1.76, 0.14, 15.18], [-3.47, 3.65, 15.19], [-3.5, 6.29, 16.49], [-1.82, 8.79, 16.75], [-3.5, 1.47, 17.0], [-1.73, 4.11, 17.31], [-1.72, 6.66, 18.68], [-3.61, 10.17, 18.55], [-3.51, 3.15, 19.2], [0.0, 6.8, 7.13], [-12.32, 10.09, 7.89], [-12.32, 3.22, 7.97], [-12.32, 5.85, 9.08], [-0.0, 8.4, 9.43], [-12.32, 1.07, 9.8], [-0.0, 3.63, 10.11], [0.0, 6.24, 11.22], [-12.32, 9.65, 11.33], [-12.32, 2.7, 12.06], [-12.32, 7.18, 14.48], [-12.33, 0.22, 15.22], [-0.02, 3.61, 15.19], [-0.0, 6.27, 16.46], [-12.3, 8.78, 16.8], [-0.07, 1.45, 17.05], [-12.36, 4.09, 17.27], [-12.25, 6.59, 18.6], [-0.08, 10.05, 18.67], [0.01, 3.03, 19.28], [-12.88, 4.02, 33.19], [-0.76, 2.57, 32.72], [0.3, 4.16, 30.7], [-2.32, 4.44, 30.19], [-0.47, 2.52, 28.64], [-12.28, 3.94, 28.08], [-1.99, 4.37, 26.23], [0.39, 4.14, 25.81], [-13.15, 2.28, 23.96], [-1.69, 2.57, 23.36], [0.67, 4.16, 22.0], [-1.95, 4.26, 21.29], [-3.69, 2.88, 33.19], [-5.65, 1.43, 32.72], [-4.58, 3.02, 30.7], [-7.21, 3.3, 30.19], [-5.35, 1.38, 28.64], [-3.09, 2.8, 28.08], [-6.88, 3.23, 26.23], [-4.49, 2.98, 25.81], [-3.97, 1.1, 23.98], [-6.62, 1.31, 23.47], [-4.27, 2.94, 22.09], [-6.84, 3.19, 21.7], [-8.58, 1.73, 33.19], [-10.54, 0.29, 32.72], [-9.47, 1.88, 30.7], [-12.1, 2.16, 30.19], [-10.24, 0.24, 28.64], [-7.98, 1.66, 28.08], [-11.76, 2.09, 26.23], [-9.4, 1.8, 25.83], [-7.1, 10.22, 23.94], [-11.47, 0.28, 23.37], [-9.11, 1.73, 21.89], [-11.78, 2.08, 21.41], [-13.47, 0.59, 33.19], [0.41, 9.42, 32.72], [-0.28, 0.74, 30.7], [-2.91, 1.02, 30.19], [0.71, 9.37, 28.64], [-12.87, 0.52, 28.08], [-2.58, 0.95, 26.23], [-0.2, 0.7, 25.82], [-12.0, 9.13, 23.95], [-0.53, 9.43, 23.33], [0.06, 0.65, 21.87], [-2.59, 1.04, 21.35], [-2.52, 9.72, 33.19], [-4.48, 8.28, 32.72], [-3.41, 9.87, 30.7], [-6.04, 10.15, 30.19], [-4.18, 8.23, 28.64], [-1.92, 9.65, 28.08], [-5.7, 10.08, 26.23], [-3.32, 9.8, 25.83], [-2.8, 7.99, 23.93], [-5.4, 8.26, 23.29], [-3.02, 9.78, 21.82], [-5.68, 10.07, 21.3], [-7.41, 8.58, 33.19], [-9.37, 7.14, 32.72], [-8.3, 8.73, 30.7], [-10.93, 9.01, 30.19], [-9.07, 7.09, 28.64], [-6.81, 8.51, 28.08], [-10.59, 8.94, 26.23], [-8.21, 8.68, 25.82], [-7.7, 6.86, 23.95], [-10.3, 7.12, 23.33], [-7.89, 8.61, 21.73], [-10.56, 8.98, 21.43], [-12.29, 7.44, 33.19], [-0.18, 6.0, 32.72], [0.89, 7.58, 30.7], [-1.74, 7.87, 30.19], [0.12, 5.94, 28.64], [-11.7, 7.37, 28.08], [-1.4, 7.8, 26.23], [0.98, 7.56, 25.82], [-12.55, 5.74, 23.96], [-1.11, 5.99, 23.35], [1.28, 7.54, 21.8], [-1.38, 7.76, 21.38], [-3.11, 6.3, 33.19], [-5.06, 4.85, 32.72], [-4.0, 6.44, 30.7], [-6.62, 6.73, 30.19], [-4.77, 4.8, 28.64], [-2.51, 6.22, 28.08], [-6.29, 6.66, 26.23], [-3.9, 6.42, 25.82], [-3.36, 4.59, 23.97], [-6.0, 4.92, 23.49], [-3.59, 6.3, 21.76], [-6.25, 6.58, 21.4], [-7.99, 5.16, 33.19], [-9.95, 3.71, 32.72], [-8.88, 5.3, 30.7], [-11.51, 5.59, 30.19], [-9.66, 3.66, 28.64], [-7.39, 5.08, 28.08], [-11.18, 5.52, 26.23], [-8.81, 5.29, 25.83], [-8.32, 3.41, 24.02], [-10.89, 3.72, 23.36], [-8.52, 5.2, 21.88], [-11.18, 5.52, 21.33]], "relaxed_positions_A": [[-10.56, 6.8, 7.13], [-8.8, 10.09, 7.89], [-8.8, 3.22, 7.97], [-8.8, 5.85, 9.08], [-10.56, 8.4, 9.43], [-8.81, 1.07, 9.8], [-10.56, 3.63, 10.11], [-10.56, 6.24, 11.22], [-8.8, 9.65, 11.33], [-8.8, 2.7, 12.06], [-8.8, 7.18, 14.48], [-8.86, 0.19, 15.15], [-10.61, 3.59, 15.23], [-10.57, 6.25, 16.42], [-8.8, 8.79, 16.77], [-10.58, 1.51, 17.11], [-8.83, 4.09, 17.26], [-8.79, 6.66, 18.59], [-10.54, 10.05, 18.71], [-10.52, 3.43, 19.33], [-7.04, 6.8, 7.13], [-5.28, 10.09, 7.89], [-5.28, 3.22, 7.97], [-5.28, 5.85, 9.08], [-7.04, 8.4, 9.43], [-5.29, 1.07, 9.8], [-7.04, 3.63, 10.11], [-7.04, 6.24, 11.22], [-5.28, 9.65, 11.33], [-5.28, 2.7, 12.06], [-5.28, 7.18, 14.48], [-5.27, 0.17, 15.12], [-7.02, 3.65, 15.19], [-7.04, 6.25, 16.4], [-5.29, 8.8, 16.7], [-7.06, 1.45, 16.92], [-5.24, 4.12, 17.31], [-5.32, 6.68, 18.58], [-7.0, 10.13, 18.59], [-7.04, 3.08, 19.08], [-3.52, 6.8, 7.13], [-1.76, 10.09, 7.89], [-1.76, 3.22, 7.97], [-1.76, 5.85, 9.08], [-3.52, 8.4, 9.43], [-1.77, 1.07, 9.8], [-3.52, 3.63, 10.11], [-3.52, 6.24, 11.22], [-1.76, 9.65, 11.33], [-1.76, 2.7, 12.06], [-1.76, 7.18, 14.48], [-1.76, 0.13, 15.19], [-3.47, 3.61, 15.25], [-3.48, 6.25, 16.47], [-1.82, 8.78, 16.78], [-3.48, 1.41, 17.02], [-1.71, 4.07, 17.36], [-1.71, 6.63, 18.69], [-3.63, 10.11, 18.58], [-3.5, 3.11, 19.2], [0.0, 6.8, 7.13], [-12.32, 10.09, 7.89], [-12.32, 3.22, 7.97], [-12.32, 5.85, 9.08], [-0.0, 8.4, 9.43], [-12.32, 1.07, 9.8], [-0.0, 3.63, 10.11], [0.0, 6.24, 11.22], [-12.32, 9.65, 11.33], [-12.32, 2.7, 12.06], [-12.32, 7.18, 14.48], [-12.32, 0.19, 15.24], [-0.01, 3.57, 15.24], [0.0, 6.24, 16.47], [-12.32, 8.76, 16.81], [-0.07, 1.42, 17.08], [-12.37, 4.07, 17.35], [-12.24, 6.61, 18.61], [-0.08, 10.02, 18.72], [-0.01, 2.94, 19.37], [-12.9, 4.03, 33.22], [-0.78, 2.58, 32.75], [0.29, 4.17, 30.74], [-2.34, 4.45, 30.22], [-0.48, 2.53, 28.67], [-12.3, 3.95, 28.12], [-2.01, 4.38, 26.26], [0.4, 4.15, 25.85], [-13.17, 2.3, 23.97], [-1.72, 2.59, 23.37], [0.66, 4.17, 22.02], [-1.97, 4.28, 21.27], [-3.71, 2.89, 33.22], [-5.67, 1.44, 32.75], [-4.6, 3.03, 30.74], [-7.23, 3.31, 30.22], [-5.37, 1.39, 28.67], [-3.11, 2.81, 28.12], [-6.89, 3.24, 26.26], [-4.48, 3.0, 25.85], [-3.97, 1.13, 23.99], [-6.63, 1.34, 23.47], [-4.27, 2.98, 22.1], [-6.85, 3.21, 21.69], [-8.6, 1.74, 33.22], [-10.56, 0.3, 32.75], [-9.49, 1.89, 30.74], [-12.12, 2.17, 30.22], [-10.26, 0.25, 28.67], [-8.0, 1.67, 28.12], [-11.78, 2.1, 26.26], [-9.39, 1.82, 25.86], [-7.1, 10.24, 23.95], [-11.49, 0.31, 23.38], [-9.12, 1.76, 21.95], [-11.82, 2.08, 21.39], [-13.48, 0.6, 33.22], [0.39, 9.43, 32.75], [-0.3, 0.75, 30.74], [-2.93, 1.03, 30.22], [0.69, 9.38, 28.67], [-12.89, 0.53, 28.12], [-2.59, 0.96, 26.26], [-0.19, 0.71, 25.86], [-11.97, 9.14, 23.95], [-0.54, 9.44, 23.32], [0.03, 0.64, 21.92], [-2.63, 1.07, 21.36], [-2.54, 9.73, 33.22], [-4.5, 8.29, 32.75], [-3.43, 9.88, 30.74], [-6.06, 10.16, 30.22], [-4.2, 8.24, 28.67], [-1.94, 9.66, 28.12], [-5.72, 10.09, 26.26], [-3.31, 9.82, 25.86], [-2.78, 8.0, 23.92], [-5.41, 8.3, 23.27], [-3.04, 9.81, 21.87], [-5.68, 10.1, 21.26], [-7.42, 8.59, 33.22], [-9.38, 7.15, 32.75], [-8.32, 8.74, 30.74], [-10.94, 9.02, 30.22], [-9.09, 7.1, 28.67], [-6.83, 8.52, 28.12], [-10.61, 8.95, 26.26], [-8.2, 8.69, 25.86], [-7.69, 6.89, 23.94], [-10.32, 7.12, 23.34], [-7.9, 8.66, 21.78], [-10.58, 8.98, 21.43], [-12.31, 7.45, 33.22], [-0.2, 6.01, 32.75], [0.87, 7.6, 30.74], [-1.76, 7.88, 30.22], [0.1, 5.96, 28.67], [-11.71, 7.38, 28.12], [-1.42, 7.81, 26.26], [0.98, 7.57, 25.86], [-12.55, 5.75, 23.97], [-1.12, 6.0, 23.32], [1.24, 7.56, 21.83], [-1.43, 7.78, 21.38], [-3.12, 6.31, 33.22], [-5.08, 4.86, 32.75], [-4.01, 6.45, 30.74], [-6.64, 6.74, 30.22], [-4.79, 4.81, 28.67], [-2.52, 6.24, 28.12], [-6.31, 6.67, 26.26], [-3.9, 6.45, 25.85], [-3.35, 4.61, 23.99], [-6.01, 4.93, 23.48], [-3.64, 6.32, 21.86], [-6.28, 6.62, 21.36], [-8.01, 5.17, 33.22], [-9.97, 3.72, 32.75], [-8.9, 5.31, 30.74], [-11.53, 5.6, 30.22], [-9.67, 3.67, 28.67], [-7.41, 5.09, 28.12], [-11.2, 5.53, 26.26], [-8.79, 5.31, 25.86], [-8.31, 3.43, 24.0], [-10.93, 3.72, 23.36], [-8.53, 5.22, 21.9], [-11.24, 5.53, 21.33]], "largest_force_eV_per_A": 0.06}, "notes_on_the_results": {"warnings": ["NbAs₂ has few states at its Fermi level, which its faces, strain or doping can therefore move, and it's calculated without spin–orbit coupling."]}, "run_times": ["structure search with the learned potential PET-MAD and D3 (188 atoms): 322 s on 16 vCPUs (Intel Xeon).", "r²SCAN+rVV10 relaxation of a slab in our DFT code, 7 runs (80 to 188 atoms): 105 to 3,044 s each on 16 vCPUs (AMD EPYC, Intel Xeon).", "r²SCAN+rVV10 single point of a slab in our DFT code, 3 runs (188 atoms): 771 to 1,088 s each on 60 vCPUs (Intel Xeon).", "r²SCAN+rVV10 single point of a slab in our DFT code, 4 runs (80 to 108 atoms): 227 to 399 s each on 16 vCPUs (AMD EPYC)."]}